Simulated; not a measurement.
{"series": "dissociative adsorption, as the site changes (reaction: PH₃(g) → PH₂* + H*; crystal: Ge; face: (001)-2×1; cover of the other sites: none)", "what_changes": "the site", "about": "These values are gathered from the members' own records, and the series may have further members that aren't given here. A pair of members is compared in the methods that have both. The methods disagree on it if two put it in opposite orders, each by more than any stated margin, and it's otherwise too close to tell if one is within that margin. Signs are counted likewise. A percentage is null where the mean size is within the margin. Agreement between methods doesn't show that they're right.", "quantities": [{"quantity": "the barrier from the lowest earlier minimum on the surface to the saddle, in eV", "methods_and_checks": ["Plane-wave PAW DFT on slabs in the DFT code, with no zero-point terms. A learned potential proposed the structures, r²SCAN+rVV10 converged them, and any other method is a single point on those. This sort of step missed our check against measurements. Against 3 measured activation energies of hydrides' and HCl's sticking on Si(001) and Ge(001), with zero-point terms added and the lowest of our mechanisms for each, r²SCAN+rVV10 was off by 0.33 eV on average (98% of their mean size), and too low in each. On the same structures the error was 0.26 eV (77%) in HSE06-D3(BJ), 0.21 eV (62%) in rev-vdW-DF2, 0.19 eV (57%) in RPBE. An apparent activation energy of sticking is only a rough measure of the saddle's energy from the gas. RPBE has no dispersion term, so can put a state that dispersion binds, as it does a large adsorbed molecule, far too high. The methods' agreement is therefore also counted without it."], "members": [{"member": "at neighbouring atoms of two dimers in one row (bare Ge and bare Ge)", "r²SCAN+rVV10": 0.63, "HSE06-D3(BJ)": 0.75, "rev-vdW-DF2": 0.66, "RPBE": 0.67}, {"member": "at the two atoms of one dimer (bare Ge and bare Ge)", "r²SCAN+rVV10": 0.85, "HSE06-D3(BJ)": 0.97, "rev-vdW-DF2": 0.88, "RPBE": 0.87}], "agreement": {"margin": 0.03, "all methods but RPBE": {"on_each_member's_sign": {"agree": 2, "disagree": 0}, "on_each_pair's_order": {"agree": 1, "disagree": 0}}, "all methods": {"on_each_member's_sign": {"agree": 2, "disagree": 0}, "on_each_pair's_order": {"agree": 1, "disagree": 0}}, "HSE06-D3(BJ) against r²SCAN+rVV10": {"on_each_member's_sign": {"agree": 2, "disagree": 0}, "on_each_pair's_order": {"agree": 1, "disagree": 0}, "mean_difference": 0.12, "mean_absolute_difference_as_percent_of_the_mean_size": 16.2, "mean_absolute_difference_in_changes_between_members_as_percent_of_their_mean_size": 0.0}, "rev-vdW-DF2 against r²SCAN+rVV10": {"on_each_member's_sign": {"agree": 2, "disagree": 0}, "on_each_pair's_order": {"agree": 1, "disagree": 0}, "mean_difference": 0.03, "mean_absolute_difference_as_percent_of_the_mean_size": 4.1, "mean_absolute_difference_in_changes_between_members_as_percent_of_their_mean_size": 0.0}, "RPBE against r²SCAN+rVV10": {"on_each_member's_sign": {"agree": 2, "disagree": 0}, "on_each_pair's_order": {"agree": 1, "disagree": 0}, "mean_difference": 0.03, "mean_absolute_difference_as_percent_of_the_mean_size": 4.1, "mean_absolute_difference_in_changes_between_members_as_percent_of_their_mean_size": 9.1}}}, {"quantity": "the largest rise on the whole way from the reactants to the products, any desorption included, in eV", "methods_and_checks": ["Plane-wave PAW DFT on slabs in the DFT code, with no zero-point terms. A learned potential proposed the structures, r²SCAN+rVV10 converged them, and any other method is a single point on those. This sort of step missed our check against measurements. Against 3 measured activation energies of hydrides' and HCl's sticking on Si(001) and Ge(001), with zero-point terms added and the lowest of our mechanisms for each, r²SCAN+rVV10 was off by 0.33 eV on average (98% of their mean size), and too low in each. On the same structures the error was 0.26 eV (77%) in HSE06-D3(BJ), 0.21 eV (62%) in rev-vdW-DF2, 0.19 eV (57%) in RPBE. An apparent activation energy of sticking is only a rough measure of the saddle's energy from the gas. RPBE has no dispersion term, so can put a state that dispersion binds, as it does a large adsorbed molecule, far too high. The methods' agreement is therefore also counted without it."], "members": [{"member": "at neighbouring atoms of two dimers in one row (bare Ge and bare Ge)", "r²SCAN+rVV10": 0.63, "HSE06-D3(BJ)": 0.75, "rev-vdW-DF2": 0.66, "RPBE": 0.67}, {"member": "at the two atoms of one dimer (bare Ge and bare Ge)", "r²SCAN+rVV10": 0.85, "HSE06-D3(BJ)": 0.97, "rev-vdW-DF2": 0.88, "RPBE": 0.87}], "agreement": {"margin": 0.03, "all methods but RPBE": {"on_each_member's_sign": {"agree": 2, "disagree": 0}, "on_each_pair's_order": {"agree": 1, "disagree": 0}}, "all methods": {"on_each_member's_sign": {"agree": 2, "disagree": 0}, "on_each_pair's_order": {"agree": 1, "disagree": 0}}, "HSE06-D3(BJ) against r²SCAN+rVV10": {"on_each_member's_sign": {"agree": 2, "disagree": 0}, "on_each_pair's_order": {"agree": 1, "disagree": 0}, "mean_difference": 0.12, "mean_absolute_difference_as_percent_of_the_mean_size": 16.2, "mean_absolute_difference_in_changes_between_members_as_percent_of_their_mean_size": 0.0}, "rev-vdW-DF2 against r²SCAN+rVV10": {"on_each_member's_sign": {"agree": 2, "disagree": 0}, "on_each_pair's_order": {"agree": 1, "disagree": 0}, "mean_difference": 0.03, "mean_absolute_difference_as_percent_of_the_mean_size": 4.1, "mean_absolute_difference_in_changes_between_members_as_percent_of_their_mean_size": 0.0}, "RPBE against r²SCAN+rVV10": {"on_each_member's_sign": {"agree": 2, "disagree": 0}, "on_each_pair's_order": {"agree": 1, "disagree": 0}, "mean_difference": 0.03, "mean_absolute_difference_as_percent_of_the_mean_size": 4.1, "mean_absolute_difference_in_changes_between_members_as_percent_of_their_mean_size": 9.1}}}, {"quantity": "the saddle's energy from the gas, in eV", "methods_and_checks": ["Plane-wave PAW DFT on slabs in the DFT code, with no zero-point terms. A learned potential proposed the structures, r²SCAN+rVV10 converged them, and any other method is a single point on those. This sort of step missed our check against measurements. Against 3 measured activation energies of hydrides' and HCl's sticking on Si(001) and Ge(001), with zero-point terms added and the lowest of our mechanisms for each, r²SCAN+rVV10 was off by 0.33 eV on average (98% of their mean size), and too low in each. On the same structures the error was 0.26 eV (77%) in HSE06-D3(BJ), 0.21 eV (62%) in rev-vdW-DF2, 0.19 eV (57%) in RPBE. An apparent activation energy of sticking is only a rough measure of the saddle's energy from the gas. RPBE has no dispersion term, so can put a state that dispersion binds, as it does a large adsorbed molecule, far too high. The methods' agreement is therefore also counted without it."], "members": [{"member": "at neighbouring atoms of two dimers in one row (bare Ge and bare Ge)", "r²SCAN+rVV10": -0.41, "HSE06-D3(BJ)": -0.38, "rev-vdW-DF2": -0.17, "RPBE": 0.27}, {"member": "at the two atoms of one dimer (bare Ge and bare Ge)", "r²SCAN+rVV10": -0.19, "HSE06-D3(BJ)": -0.16, "rev-vdW-DF2": 0.06, "RPBE": 0.47}], "agreement": {"margin": 0.03, "all methods but RPBE": {"on_each_member's_sign": {"agree": 1, "disagree": 1}, "on_each_pair's_order": {"agree": 1, "disagree": 0}}, "all methods": {"on_each_member's_sign": {"agree": 0, "disagree": 2}, "on_each_pair's_order": {"agree": 1, "disagree": 0}}, "HSE06-D3(BJ) against r²SCAN+rVV10": {"on_each_member's_sign": {"agree": 2, "disagree": 0}, "on_each_pair's_order": {"agree": 1, "disagree": 0}, "mean_difference": 0.03, "mean_absolute_difference_as_percent_of_the_mean_size": 10.0, "mean_absolute_difference_in_changes_between_members_as_percent_of_their_mean_size": 0.0}, "rev-vdW-DF2 against r²SCAN+rVV10": {"on_each_member's_sign": {"agree": 1, "disagree": 1}, "on_each_pair's_order": {"agree": 1, "disagree": 0}, "mean_difference": 0.245, "mean_absolute_difference_as_percent_of_the_mean_size": 81.7, "mean_absolute_difference_in_changes_between_members_as_percent_of_their_mean_size": 4.5}, "RPBE against r²SCAN+rVV10": {"on_each_member's_sign": {"agree": 0, "disagree": 2}, "on_each_pair's_order": {"agree": 1, "disagree": 0}, "mean_difference": 0.67, "mean_absolute_difference_as_percent_of_the_mean_size": 223.3, "mean_absolute_difference_in_changes_between_members_as_percent_of_their_mean_size": 9.1}}}, {"quantity": "the adsorption energy, in eV", "methods_and_checks": ["Plane-wave PAW DFT on slabs in the DFT code, with no zero-point terms. A learned potential proposed the structures, r²SCAN+rVV10 converged them, and any other method is a single point on those. This sort of step missed our check against measurements. Against 3 measured activation energies of hydrides' and HCl's sticking on Si(001) and Ge(001), with zero-point terms added and the lowest of our mechanisms for each, r²SCAN+rVV10 was off by 0.33 eV on average (98% of their mean size), and too low in each. On the same structures the error was 0.26 eV (77%) in HSE06-D3(BJ), 0.21 eV (62%) in rev-vdW-DF2, 0.19 eV (57%) in RPBE. An apparent activation energy of sticking is only a rough measure of the saddle's energy from the gas. RPBE has no dispersion term, so can put a state that dispersion binds, as it does a large adsorbed molecule, far too high. The methods' agreement is therefore also counted without it."], "members": [{"member": "at neighbouring atoms of two dimers in one row (bare Ge and bare Ge)", "r²SCAN+rVV10": -1.04, "HSE06-D3(BJ)": -1.13, "rev-vdW-DF2": -0.83, "RPBE": -0.4}, {"member": "at the two atoms of one dimer (bare Ge and bare Ge)", "r²SCAN+rVV10": -1.04, "HSE06-D3(BJ)": -1.13, "rev-vdW-DF2": -0.83, "RPBE": -0.4}], "agreement": {"margin": 0.03, "all methods but RPBE": {"on_each_member's_sign": {"agree": 2, "disagree": 0}, "on_each_pair's_order": {"agree": 0, "disagree": 0, "too_close_to_tell": 1}}, "all methods": {"on_each_member's_sign": {"agree": 2, "disagree": 0}, "on_each_pair's_order": {"agree": 0, "disagree": 0, "too_close_to_tell": 1}}, "HSE06-D3(BJ) against r²SCAN+rVV10": {"on_each_member's_sign": {"agree": 2, "disagree": 0}, "on_each_pair's_order": {"agree": 0, "disagree": 0, "too_close_to_tell": 1}, "mean_difference": -0.09, "mean_absolute_difference_as_percent_of_the_mean_size": 8.7, "mean_absolute_difference_in_changes_between_members_as_percent_of_their_mean_size": null}, "rev-vdW-DF2 against r²SCAN+rVV10": {"on_each_member's_sign": {"agree": 2, "disagree": 0}, "on_each_pair's_order": {"agree": 0, "disagree": 0, "too_close_to_tell": 1}, "mean_difference": 0.21, "mean_absolute_difference_as_percent_of_the_mean_size": 20.2, "mean_absolute_difference_in_changes_between_members_as_percent_of_their_mean_size": null}, "RPBE against r²SCAN+rVV10": {"on_each_member's_sign": {"agree": 2, "disagree": 0}, "on_each_pair's_order": {"agree": 0, "disagree": 0, "too_close_to_tell": 1}, "mean_difference": 0.64, "mean_absolute_difference_as_percent_of_the_mean_size": 61.5, "mean_absolute_difference_in_changes_between_members_as_percent_of_their_mean_size": null}}}, {"quantity": "the reaction energy, in eV", "methods_and_checks": ["Plane-wave PAW DFT on slabs in the DFT code, with no zero-point terms. A learned potential proposed the structures, r²SCAN+rVV10 converged them, and any other method is a single point on those. This sort of step missed our check against measurements. Against 3 measured activation energies of hydrides' and HCl's sticking on Si(001) and Ge(001), with zero-point terms added and the lowest of our mechanisms for each, r²SCAN+rVV10 was off by 0.33 eV on average (98% of their mean size), and too low in each. On the same structures the error was 0.26 eV (77%) in HSE06-D3(BJ), 0.21 eV (62%) in rev-vdW-DF2, 0.19 eV (57%) in RPBE. An apparent activation energy of sticking is only a rough measure of the saddle's energy from the gas. RPBE has no dispersion term, so can put a state that dispersion binds, as it does a large adsorbed molecule, far too high. The methods' agreement is therefore also counted without it."], "members": [{"member": "at neighbouring atoms of two dimers in one row (bare Ge and bare Ge)", "r²SCAN+rVV10": -1.35, "HSE06-D3(BJ)": -1.37, "rev-vdW-DF2": -1.01, "RPBE": -0.62}, {"member": "at the two atoms of one dimer (bare Ge and bare Ge)", "r²SCAN+rVV10": -1.57, "HSE06-D3(BJ)": -1.61, "rev-vdW-DF2": -1.2, "RPBE": -0.84}], "agreement": {"margin": 0.03, "all methods but RPBE": {"on_each_member's_sign": {"agree": 2, "disagree": 0}, "on_each_pair's_order": {"agree": 1, "disagree": 0}}, "all methods": {"on_each_member's_sign": {"agree": 2, "disagree": 0}, "on_each_pair's_order": {"agree": 1, "disagree": 0}}, "HSE06-D3(BJ) against r²SCAN+rVV10": {"on_each_member's_sign": {"agree": 2, "disagree": 0}, "on_each_pair's_order": {"agree": 1, "disagree": 0}, "mean_difference": -0.03, "mean_absolute_difference_as_percent_of_the_mean_size": 2.1, "mean_absolute_difference_in_changes_between_members_as_percent_of_their_mean_size": 9.1}, "rev-vdW-DF2 against r²SCAN+rVV10": {"on_each_member's_sign": {"agree": 2, "disagree": 0}, "on_each_pair's_order": {"agree": 1, "disagree": 0}, "mean_difference": 0.355, "mean_absolute_difference_as_percent_of_the_mean_size": 24.3, "mean_absolute_difference_in_changes_between_members_as_percent_of_their_mean_size": 13.6}, "RPBE against r²SCAN+rVV10": {"on_each_member's_sign": {"agree": 2, "disagree": 0}, "on_each_pair's_order": {"agree": 1, "disagree": 0}, "mean_difference": 0.73, "mean_absolute_difference_as_percent_of_the_mean_size": 50.0, "mean_absolute_difference_in_changes_between_members_as_percent_of_their_mean_size": 0.0}}}]}